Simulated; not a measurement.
{"formula": "Y2ScTe2", "space_group": "P4/mbm", "property": "plasma frequency and Fermi velocity", "method": {"name": "r²SCAN+rVV10", "program": "The DFT code and BoltzTraP2 26.3.1", "known_error": "In our tests on 28 metals, its plasma frequencies missed the measured ones by 13% in the median and were mostly too high, most of all in the magnets Fe and FeSn, at 1.7 and 2.6 times the measured."}, "notes": ["BoltzTraP2 interpolated the bands from 693 irreducible k-points. The sums over the Fermi surface are at 300 K, without spin–orbit coupling. The plasma frequency is Drude's, unscreened. All electrons are taken to have one mean free path λ, which isn't calculated. Correlations that make electrons heavier are left out.", "These are the figures of the magnetic order that is given, and can change much with that order."], "caution": "The crystal's structure or ground state is in some doubt; see the notes after the results.", "structure": {"cell": {"a": 8.076, "c": 4.042}, "sites": [["Y", "4g", 0.1526, 0.6526, 0], ["Sc", "2b", 0, 0, 0.5], ["Te", "4h", 0.3495, 0.8495, 0.5]], "relaxed_in": "r²SCAN+rVV10", "starting_structure": "a calculated one from the Alexandria database"}, "values": {"plasma_frequency_eV": 1.51, "rms_fermi_velocity_1e5_m_per_s": 2.04, "resistivity_times_mean_free_path_1e-16_ohm_m2": 47.9, "lowest_plasma_frequency_eV": 1.4, "highest_plasma_frequency_eV": 1.57, "resistivity_times_mean_free_path_along_best_axis_1e-16_ohm_m2": 43.7, "resistivity_times_mean_free_path_along_worst_axis_1e-16_ohm_m2": 59.1}, "ground_state": {"method": "r²SCAN+rVV10", "program": "dft", "energy_above_hull_meV_per_atom": 111, "magnetic_order": "antiferromagnetic"}, "notes_on_the_results": {"notes": ["The plasma frequency is 1.57 eV in the ab plane and 1.40 along c, with a root mean square of 1.51. On their own k-mesh, these sums have 0.55 states per eV and atom at the Fermi level.", "The resistivity times λ is 43.7 × 10⁻¹⁶ Ω m² in the ab plane and 59.1 along c, with a harmonic mean of 47.9.", "The remaining notes are on the crystal's structure and ground state.", "Only some starts reach its moments, and DFT often gives such a metal moments that the real one lacks, so this one's may not be real."]}, "run_times": {"this_property": ["r²SCAN+rVV10 single point with band energies, 10 runs (20 atoms, 180 k-points, spin-polarised): from 39 s (bands at 24 k-points) to 5.2 min (bands at 320 k-points) on 16 vCPUs (Intel Xeon), summing to 23 min.", "BoltzTraP2, band interpolation and Boltzmann transport, 5 runs (20 atoms, 24 bands): from 3 s (24 irreducible k-points) to 7 s (693 irreducible k-points) on 4 vCPUs (AMD EPYC), summing to 20 s.", "Together these used 6.2 vCPU-hours."]}}